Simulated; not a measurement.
{"material": "amorphous SiO₂/largely crystalline HfO₂ with an oxide layer of 50% Ra and 50% Zr, at 10.9×10¹⁴ cations/cm²", "family": "thinner and thicker dipole layers between amorphous silica and largely crystalline hafnia", "design": {"dopant": "Ra", "codopant": "Zr", "share": 50, "cations": 12}, "added_cations_1e14_per_cm2": {"Ra": 5.44, "Zr": 5.44}, "method": "Learned potentials made this structure. NEP89 quenched the two films, and PET-MAD relaxed them, and then, with every mass set to 25 u, melted the middle of the stack at 5000 K, held it at 3200 K for 4.5 ps, cooled it to 1400 K in 9 ps and then to 100 K, and relaxed it. r²SCAN at 500 eV (PAW, Γ point, dipole correction) then relaxed it for up to 12 steps, towards 0.12 eV/Å. Atoms tagged 0 stayed where the potentials put them, and those tagged 2 moved as one body. The undoped stacks' and crystalline oxides' values were calculated beforehand in the DFT code, with the same PAW files. A threshold shift is the vacuum step of a blank, which is the same stack with a layer of HfO₂, less this stack's. The blank's layer has as many cations as this one. What HSE06 adds to the blank is taken from a blank with eight. No cell was tested for whether bonds still join the silica to the hafnia.", "check_against_measurements": "At this dose the method failed its check. With La, Al and Y, mean shifts from the blank were 0.37 V off, where predicting no shift gives 0.29, though the three came out in the measured order. From the stack with no layer, which wasn't the check's zero, they were 0.20 V off. The measured values were interpolated or scaled from other doses, and the other elements and quantities are unchecked at this one. No measured shift was compared for Ra. No measured shift was compared for Zr.", "limits": "There is no silicon channel, gate metal or fixed charge, and the layer was put at the interface by hand. The potentials have no explicit long-range electrostatics. PET-MAD's energies favour large dipoles more than r²SCAN's do, so it probably exaggerates differences between layers. The slab's free faces can set its gap. The melt's height is fixed by an assumed volume for each oxide, which the added thickness mostly repeats.", "note": "This is one small glass. Its step scatters from glass to glass by 0.6 to 1.2 V, depending on the layer, so only the mean of many is a prediction. A state's shares are as the DFT code divides it among the atoms, and another division would give other shares.", "zero_of_the_shifts": "The blank only adds HfO₂ to HfO₂, which should shift nothing, yet its vacuum step lies 0.41 ± 0.05 V from that of the stack with no layer, for an unknown cause. So the zero of these shifts is unsure by about that much, and those from the blank were mostly more negative than the measured ones.", "threshold_shift_of_all_cells_V": {"mean": -0.946, "standard_error": 0.072, "cells": 127, "mean_from_the_stack_with_no_layer": -0.534}, "r2SCAN": {"vacuum_step_hafnia_less_silica_eV": -0.61, "slab_gap_eV": 3.966, "highest_filled_state_shares": {"O": 0.95, "Si": 0.0, "Hf": 0.05, "Ra": 0.0, "Zr": 0.0}, "lowest_empty_state_shares": {"O": 0.54, "Si": 0.02, "Hf": 0.21, "Ra": 0.09, "Zr": 0.14}, "threshold_shift_V": -1.166, "largest_force_left_eV_per_angstrom": 0.089, "dopants": {"Ra": {"effective_coordination_number": 5.7, "oxygen_bond_angstrom": 2.802, "share_of_its_oxygens_on_Si": 0.14, "share_of_its_oxygens_on_Hf": 0.76}, "Zr": {"effective_coordination_number": 5.28, "oxygen_bond_angstrom": 2.083, "share_of_its_oxygens_on_Si": 0.3, "share_of_its_oxygens_on_Hf": 0.56}}, "Si_O_Si_bridges": 43, "oxygens_on_one_Si": 10, "O_O_bonds": 0}, "structure_from_the_learned_potentials": {"cell_angstrom": [10.5, 10.5, 31.0], "elements": "O Si O Si O O O O O O Si O Si O O O O Si O Si O O O Si O O Si O O O O Si Si Si O O Si O Si O O O O O O O Si Si Si O Si O Si Si O Si O O O O Si O Si Si O O O O O O Si O O Hf O O O O O O O Hf O O Hf O O Hf Hf Hf Hf O O O O O Hf O O O O O Hf O Hf Hf Hf O Hf O Hf Hf O O O Hf O Hf Hf O O O O Hf O O O O O O Hf O O Hf O O Hf O O Hf Hf O O O Ra Ra O O Ra Zr Zr Zr O O O Ra Ra O O O Ra O O O Zr Zr O O O Zr O O O O", "tags": "100011000101101101011011100110011111000111001110001001111000010000000100112112122211122211122211212112212121122112112112212212222112221121122211111111111111111111111111111111", "positions_angstrom": [[0.275, 3.45, 15.0], [8.499, 0.38, 6.33], [6.005, 5.307, 7.922], [9.253, 5.872, 6.865], [6.452, 2.195, 11.895], [4.34, 4.065, 9.67], [2.183, 1.842, 8.11], [8.112, 10.235, 7.773], [0.698, 2.908, 6.19], [6.9, 8.761, 9.08], [9.8, 2.844, 7.037], [7.558, 6.518, 10.23], [1.042, 2.163, 9.213], [5.594, 0.103, 7.303], [3.25, 0.549, 12.374], [1.228, 1.792, 13.212], [1.512, 9.627, 7.779], [6.552, 0.657, 11.256], [10.091, 1.973, 8.374], [8.176, 7.713, 9.289], [1.603, 3.638, 9.799], [7.318, 10.379, 5.318], [6.222, 0.836, 9.683], [2.964, 4.192, 10.532], [2.044, 9.777, 17.445], [7.854, 5.862, 6.032], [1.434, 7.113, 6.015], [9.367, 8.407, 10.202], [2.803, 8.21, 9.726], [1.994, 0.681, 5.75], [9.397, 4.352, 7.403], [2.873, 2.03, 12.959], [9.992, 8.064, 11.661], [0.276, 1.953, 14.558], [7.382, 4.724, 12.149], [3.452, 8.288, 12.151], [5.011, 2.874, 6.115], [5.503, 6.865, 5.814], [4.252, 7.87, 5.822], [6.995, 3.638, 9.756], [0.839, 1.16, 10.452], [5.565, 10.052, 11.902], [9.069, 6.907, 8.128], [4.816, 9.271, 5.106], [3.094, 3.266, 11.892], [2.89, 5.791, 11.034], [4.128, 9.72, 12.629], [2.5, 8.381, 8.171], [2.096, 2.129, 6.506], [8.59, 2.023, 6.307], [2.534, 7.41, 11.093], [5.71, 4.23, 5.534], [5.738, 3.947, 8.798], [7.606, 6.327, 11.832], [6.449, 7.159, 12.566], [7.494, 3.36, 11.258], [9.054, 6.913, 12.364], [1.685, 7.072, 7.635], [0.053, 6.23, 5.897], [9.991, 10.393, 6.024], [1.025, 9.971, 6.249], [8.974, 2.753, 11.41], [6.66, 10.376, 8.485], [6.28, 5.552, 6.321], [3.852, 8.416, 7.289], [5.303, 1.534, 5.233], [3.381, 3.003, 6.081], [5.571, 2.79, 7.659], [1.128, 8.597, 5.42], [8.06, 0.186, 11.41], [5.718, 0.02, 5.68], [2.946, 6.941, 5.33], [10.026, 9.034, 16.744], [0.006, 0.357, 17.9], [6.473, 9.203, 24.074], [9.141, 3.486, 17.908], [3.693, 6.907, 19.691], [6.47, 3.956, 24.075], [7.831, 9.162, 14.84], [8.223, 3.63, 25.886], [8.223, 8.882, 25.887], [4.721, 5.071, 24.369], [1.159, 7.362, 18.545], [9.508, 7.765, 21.004], [9.653, 1.461, 21.738], [9.971, 9.204, 24.07], [1.229, 1.188, 25.834], [8.221, 10.319, 24.36], [6.213, 8.235, 14.19], [2.957, 5.865, 21.389], [6.572, 4.134, 21.582], [9.975, 1.23, 23.879], [4.723, 1.188, 25.833], [2.969, 3.958, 24.076], [0.44, 2.857, 21.271], [1.282, 1.788, 18.571], [4.723, 10.318, 24.361], [8.182, 10.41, 22.198], [1.22, 3.628, 25.894], [1.502, 7.293, 21.534], [8.189, 5.318, 22.197], [6.472, 6.481, 23.884], [2.971, 7.734, 25.465], [6.768, 0.621, 19.732], [2.971, 2.481, 25.461], [0.216, 3.401, 19.315], [9.972, 2.484, 25.462], [9.101, 6.401, 17.304], [3.391, 8.684, 18.565], [1.217, 8.881, 25.888], [1.222, 5.069, 24.368], [10.128, 6.001, 21.749], [6.844, 4.142, 19.647], [2.974, 1.234, 23.873], [2.631, 9.666, 20.143], [0.918, 9.039, 20.878], [4.718, 3.628, 25.889], [9.654, 7.402, 18.888], [7.012, 9.934, 18.177], [9.975, 3.953, 24.074], [8.215, 1.191, 25.831], [1.309, 5.008, 22.306], [1.228, 6.441, 25.837], [1.22, 10.32, 24.36], [7.931, 2.559, 21.762], [2.976, 6.484, 23.881], [2.97, 9.209, 24.079], [9.971, 6.48, 23.884], [8.224, 6.44, 25.839], [4.85, 5.281, 22.072], [6.433, 0.959, 21.768], [6.47, 1.231, 23.875], [4.723, 8.878, 25.887], [6.473, 7.732, 25.466], [3.835, 4.603, 16.96], [5.32, 2.59, 21.535], [9.972, 7.736, 25.463], [5.093, 9.514, 17.929], [4.976, 10.234, 22.19], [6.47, 2.483, 25.459], [8.224, 5.07, 24.366], [4.722, 6.438, 25.843], [7.658, 8.226, 18.833], [6.24, 2.192, 17.363], [2.902, 1.775, 21.262], [6.708, 7.897, 21.588], [0.938, 8.646, 14.562], [0.786, 0.059, 22.11], [6.471, 5.789, 17.372], [2.55, 5.583, 18.094], [9.855, 0.961, 11.755], [1.318, 8.029, 16.397], [10.038, 9.453, 12.537], [9.43, 1.605, 19.636], [9.994, 5.434, 19.835], [3.347, 5.537, 14.471], [7.02, 2.425, 14.8], [1.029, 4.327, 17.717], [4.602, 9.461, 14.153], [9.425, 1.233, 13.879], [3.515, 1.855, 16.922], [2.484, 4.538, 19.935], [10.237, 9.489, 19.314], [3.238, 7.35, 16.999], [7.612, 2.447, 18.733], [9.898, 4.803, 16.349], [8.095, 4.515, 15.571], [0.464, 0.862, 15.752], [0.996, 7.468, 11.555], [9.789, 9.681, 14.77], [1.106, 6.082, 15.884], [5.578, 6.829, 15.259], [8.455, 0.614, 17.397], [3.621, 2.437, 14.308]]}, "structure_after_r2SCAN": {"cell_angstrom": [10.5, 10.5, 31.0], "elements": "O Si O Si O O O O O O Si O Si O O O O Si O Si O O O Si O O Si O O O O Si Si Si O O Si O Si O O O O O O O Si Si Si O Si O Si Si O Si O O O O Si O Si Si O O O O O O Si O O Hf O O O O O O O Hf O O Hf O O Hf Hf Hf Hf O O O O O Hf O O O O O Hf O Hf Hf Hf O Hf O Hf Hf O O O Hf O Hf Hf O O O O Hf O O O O O O Hf O O Hf O O Hf O O Hf Hf O O O Ra Ra O O Ra Zr Zr Zr O O O Ra Ra O O O Ra O O O Zr Zr O O O Zr O O O O", "tags": "100011000101101101011011100110011111000111001110001001111000010000000100112112122211122211122211212112212121122112112112212212222112221121122211111111111111111111111111111111", "positions_angstrom": [[0.392, 3.346, 15.086], [8.499, 0.38, 6.33], [6.005, 5.307, 7.922], [9.253, 5.872, 6.865], [6.473, 2.206, 11.896], [4.346, 4.058, 9.678], [2.183, 1.842, 8.11], [8.112, 10.235, 7.773], [0.698, 2.908, 6.19], [6.89, 8.762, 9.062], [9.8, 2.844, 7.037], [7.552, 6.534, 10.219], [1.04, 2.167, 9.228], [5.594, 0.103, 7.303], [3.248, 0.505, 12.399], [1.214, 1.717, 13.236], [1.512, 9.627, 7.779], [6.576, 0.675, 11.25], [10.091, 1.973, 8.374], [8.175, 7.724, 9.292], [1.609, 3.649, 9.78], [7.318, 10.379, 5.318], [6.271, 0.864, 9.664], [2.964, 4.177, 10.551], [2.055, 9.592, 17.501], [7.854, 5.862, 6.032], [1.434, 7.113, 6.015], [9.36, 8.43, 10.188], [2.839, 8.187, 9.709], [1.994, 0.681, 5.75], [9.397, 4.352, 7.403], [2.855, 1.982, 12.971], [10.009, 8.082, 11.646], [0.297, 1.858, 14.631], [7.418, 4.732, 12.125], [3.482, 8.264, 12.136], [5.011, 2.874, 6.115], [5.503, 6.865, 5.814], [4.252, 7.87, 5.822], [6.998, 3.641, 9.75], [0.838, 1.172, 10.469], [5.543, 10.082, 11.82], [9.069, 6.907, 8.128], [4.816, 9.271, 5.106], [3.058, 3.226, 11.894], [2.892, 5.773, 11.045], [4.164, 9.691, 12.616], [2.5, 8.381, 8.171], [2.096, 2.129, 6.506], [8.59, 2.023, 6.307], [2.561, 7.399, 11.091], [5.71, 4.23, 5.534], [5.738, 3.947, 8.798], [7.637, 6.331, 11.822], [6.508, 7.172, 12.578], [7.517, 3.36, 11.258], [9.1, 6.896, 12.317], [1.685, 7.072, 7.635], [0.053, 6.23, 5.897], [9.991, 10.393, 6.024], [1.025, 9.971, 6.249], [8.997, 2.743, 11.373], [6.66, 10.376, 8.485], [6.28, 5.552, 6.321], [3.852, 8.416, 7.289], [5.303, 1.534, 5.233], [3.381, 3.003, 6.081], [5.571, 2.79, 7.659], [1.128, 8.597, 5.42], [8.073, 0.189, 11.444], [5.718, 0.02, 5.68], [2.946, 6.941, 5.33], [10.045, 8.887, 16.793], [0.105, 0.142, 18.021], [6.659, 8.997, 24.22], [9.279, 3.236, 18.015], [3.772, 6.712, 19.723], [6.656, 3.75, 24.221], [7.84, 9.041, 14.922], [8.409, 3.424, 26.032], [8.409, 8.675, 26.033], [4.907, 4.864, 24.515], [1.175, 7.135, 18.572], [9.658, 7.538, 21.158], [9.811, 1.284, 21.876], [10.157, 8.998, 24.216], [1.415, 0.982, 25.98], [8.407, 10.113, 24.507], [6.215, 8.117, 14.267], [3.112, 5.653, 21.482], [6.73, 3.917, 21.694], [10.161, 1.024, 24.026], [4.909, 0.982, 25.979], [3.155, 3.751, 24.222], [0.573, 2.687, 21.386], [1.396, 1.586, 18.659], [4.909, 10.112, 24.508], [8.362, 10.216, 22.355], [1.406, 3.422, 26.04], [1.669, 7.089, 21.634], [8.365, 5.101, 22.35], [6.658, 6.274, 24.03], [3.157, 7.528, 25.611], [6.898, 0.4, 19.874], [3.157, 2.275, 25.607], [0.349, 3.191, 19.414], [10.158, 2.278, 25.608], [9.11, 6.173, 17.478], [3.428, 8.497, 18.585], [1.403, 8.675, 26.034], [1.408, 4.862, 24.514], [10.287, 5.777, 21.889], [6.988, 3.899, 19.761], [3.16, 1.028, 24.019], [2.706, 9.42, 20.206], [1.012, 8.825, 21.012], [4.904, 3.422, 26.035], [9.708, 7.161, 19.043], [7.07, 9.724, 18.311], [10.161, 3.747, 24.221], [8.401, 0.985, 25.977], [1.495, 4.82, 22.454], [1.414, 6.234, 25.983], [1.406, 10.114, 24.506], [8.093, 2.363, 21.965], [3.162, 6.278, 24.027], [3.156, 9.002, 24.225], [10.157, 6.274, 24.03], [8.41, 6.234, 25.985], [5.017, 5.114, 22.178], [6.606, 0.761, 21.915], [6.656, 1.024, 24.021], [4.909, 8.672, 26.033], [6.659, 7.526, 25.612], [3.899, 4.397, 17.094], [5.482, 2.381, 21.687], [10.158, 7.53, 25.609], [5.13, 9.374, 18.024], [5.15, 10.037, 22.351], [6.656, 2.277, 25.605], [8.41, 4.864, 24.512], [4.908, 6.231, 25.989], [7.709, 8.027, 19.004], [6.322, 1.928, 17.473], [3.046, 1.502, 21.349], [6.834, 7.711, 21.757], [0.904, 8.526, 14.609], [0.952, -0.139, 22.228], [6.461, 5.599, 17.478], [2.658, 5.392, 18.23], [9.873, 0.969, 11.831], [1.3, 7.818, 16.438], [10.057, 9.445, 12.539], [9.556, 1.391, 19.781], [10.114, 5.215, 19.981], [3.281, 5.262, 14.599], [6.961, 2.245, 14.886], [1.117, 4.181, 17.818], [4.67, 9.421, 14.124], [9.422, 1.196, 13.95], [3.5, 1.639, 16.972], [2.604, 4.329, 20.055], [10.354, 9.264, 19.422], [3.223, 7.152, 17.033], [7.725, 2.207, 18.795], [9.928, 4.615, 16.474], [8.147, 4.256, 15.7], [0.5, 0.74, 15.801], [1.01, 7.496, 11.482], [9.8, 9.584, 14.867], [1.003, 5.94, 15.86], [5.589, 6.684, 15.281], [8.533, 0.396, 17.559], [3.594, 2.404, 14.319]]}, "run_times": ["melt and quench of 2 cells with the learned potential PET-MAD, 64 runs (174 atoms): 2,303 to 6,166 s each on 4 vCPUs (AMD EPYC, Intel Xeon).", "r²SCAN relaxation, 127 runs (174 atoms): 258 to 2,136 s each on 16 vCPUs (AMD EPYC, Intel Xeon).", "HSE06 single point, 4 runs (174 atoms): 678 to 1,135 s each on 16 vCPUs (AMD EPYC)."]}